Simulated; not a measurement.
{"formula": "NaInSe2", "space_group": "R-3m", "property": "the gap and the moments in a hybrid functional", "method": {"name": "a hybrid functional, starting from the crystal as relaxed in r²SCAN", "program": "dft", "settings": {"hybrid": "r2SCAN0"}, "run_in": "r²SCAN0", "as_run": ["The DFT code calculated the crystal as relaxed in r²SCAN, with no atom moved, in r²SCAN0, which has 25% exact exchange at every range, with the rest of exchange and correlation from r²SCAN."], "in_general": "Bands and any moments are made self-consistent in the hybrid from the ground state's magnetic order, with atoms held and without spin–orbit coupling. The less a crystal screens, the more exact exchange it needs. In our tests against 125 nonmagnetic solids' measured gaps, HSE06 was mostly nearer where PBE0 gave under 5 eV, which averaged 0.5 too wide. PBE0 was nearer above. Beyond 6.5 eV both fell short. The DFT code gives the levels and the moments, and our own scripts find the band edges among them."}, "notes": ["The DFT code calculated the crystal as relaxed in r²SCAN, with no atom moved, in r²SCAN0, which has 25% exact exchange at every range, with the rest of exchange and correlation from r²SCAN."], "values": {"band_gap_by_r²SCAN0_in_eV": 2.78}, "structure": {"cell": {"a": 3.997, "c": 20.88}, "sites": [["Na", "3a", 0, 0, 0], ["In", "3b", 0, 0, 0.5], ["Se", "6c", 0, 0, 0.2406]], "relaxed_in": "r²SCAN", "starting_structure": "a measured one from the Crystallography Open Database"}, "notes_on_the_results": {"notes": ["Band gap (r²SCAN0): 2.78 eV, indirect, from a point near k = (0, 0.13, 1.04) to the zone-boundary point k = (0, 0.5, 1). The least direct gap is 3.06 eV, at the zone-boundary point k = (0, 0.5, 1). r²SCAN's own gap is 1.49 eV, and its least direct gap is 1.74 eV. Here k is in the reciprocal axes of the conventional cell."]}, "run_times": {"this_calculation": ["r²SCAN0 single point with band energies (4 atoms, 196 k-points, bands at 3 k-points): 44 s on 16 vCPUs (AMD EPYC)."]}}